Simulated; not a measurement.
{"formula": "TaW3Mo4", "space_group": "Immm", "property": "relaxed structure and formation energy", "method": {"name": "r²SCAN", "program": "dft", "known_error": "On alloys and other crystals with few anions or none in our tests, it missed measured formation enthalpies by 0.05 eV per atom and volumes by 1.5% on average. Its competing phases and elements may have used any of our builds. Put on one zero, their energies agreed within 0.13 meV per atom in nine of ten, but about one magnetic run in fifty ended in another state."}, "notes": ["A learned potential took the relaxation's first steps, and DFT finished it. No distortion of lower symmetry was looked for, except any that an order of spins or orbitals brings, so the crystal may be unstable against one.", "The values with spin–orbit coupling rest on a further run, with no atom moved. All the others leave it out.", "The hull is built from a list of measured and predicted phases of these elements, in the same method. Most of those were relaxed by a learned potential and then loosely by DFT, which in a few left the potential's cell as it was.", "In our tests the cohesive energies of 22 transition metals missed by 0.4 eV per atom on average, and a compound carries its elements' errors in proportion.", "The states at the Fermi level are averaged over about 0.1 eV.", "A label such as W1 counts that element's sites, in the structure's order.", "The formation energy is relative to bcc Ta, bcc W and bcc Mo."], "structure": {"cell": {"a": 3.173, "b": 4.497, "c": 17.942}, "sites": [["Ta", "2a", 0, 0, 0], ["W", "2c", 0.5, 0.5, 0], ["W", "4i", 0, 0, 0.2496], ["Mo", "4j", 0.5, 0, 0.1274], ["Mo", "4j", 0.5, 0, 0.3746]], "relaxed_in": "r²SCAN", "before_relaxation": {"source": "a calculated one from the Alexandria database", "space_group": "Immm", "cell": {"a": 3.185, "b": 4.522, "c": 18.012}, "sites": [["Ta", "2a", 0, 0, 0], ["W", "2c", 0.5, 0.5, 0], ["W", "4i", 0, 0, 0.2496], ["Mo", "4j", 0.5, 0, 0.1271], ["Mo", "4j", 0.5, 0, 0.3747]]}}, "values": {"formation_energy_eV_per_atom": -0.057, "energy_above_hull_meV_per_atom": 23, "cohesive_energy_eV_per_atom": 6.86, "band_gap_eV": 0.0, "states_at_fermi_level_per_eV_per_atom": 0.43, "unenhanced_sommerfeld_coefficient_mJ_per_K2_per_mol_of_atoms": 1.01, "density_g_per_cm3": 14.48, "volume_Å3_per_atom": 16.0, "magnetic_order": "none", "formation_energy_with_spin_orbit_eV_per_atom": -0.054, "band_gap_with_spin_orbit_eV": 0.0, "states_at_fermi_level_with_spin_orbit_per_eV_per_atom": 0.42, "dimensions_of_bonding": 3, "is_polar": false, "nearest_neighbours_Å": {"W–Mo": 2.71, "Ta–W": 2.75}, "neighbours": {"Ta": "4 W at 2.75 Å, 8 Mo (4 at 2.78 and 4 at 3.18 Å) and 2 Ta at 3.17 Å", "W1": "4 Ta at 2.75 Å, 8 Mo (4 at 2.75 and 4 at 3.21 Å) and 2 W at 3.17 Å", "W2": "8 Mo (4 at 2.71 to 2.75 and 4 at 3.15 to 3.17 Å) and 6 W (4 at 2.75 and 2 at 3.17 Å)", "Mo1": "6 W (2 at 2.71, 2 at 3.15 and 2 at 3.21 Å), 6 Mo (4 at 2.75 and 2 at 3.17 Å) and 2 Ta at 2.78 Å", "Mo2": "6 W (4 at 2.75 and 2 at 3.17 Å), 6 Mo (4 at 2.75 and 2 at 3.17 Å) and 2 Ta at 3.18 Å"}, "lowest_mixture_of_other_formulas": [{"formula": "TaW5Mo6", "space_group": "Immm", "share_of_atoms": 0.692, "formation_energy_eV_per_atom": -0.059, "structure_is_from": "Alexandria"}, {"formula": "Ta2W3Mo4", "space_group": "P-3m1", "share_of_atoms": 0.26, "formation_energy_eV_per_atom": -0.131, "structure_is_from": "Alexandria"}, {"formula": "TaMo4", "space_group": "I4/mmm", "share_of_atoms": 0.048, "formation_energy_eV_per_atom": -0.115, "structure_is_from": "Alexandria"}], "energy_above_that_mixture_meV_per_atom": 23}, "notes_on_the_results": {"notes": ["Another structure of this formula, one from Alexandria in space group Pmmm, lies 21 meV per atom below the crystal. That structure has a formation energy of −0.078 eV per atom and 16.0 Å³ per atom, and is listed with 8 atoms in its primitive cell. On its own mesh of k-points, that structure's gap is zero in r²SCAN.", "No lower state came from starting with parallel spins."]}, "run_times": {"relaxation_and_ground_state": ["The learned potential PET-MAD, first guess at the structure, which DFT may not use (8 atoms): 12 s on 4 vCPUs (Intel Xeon).", "r²SCAN single point, 5 runs (8 atoms): from 9 s (336 k-points, light settings) to 20 s (768 k-points) on 4 vCPUs, summing to 71 s.", "r²SCAN relaxation, 2 runs (8 atoms): 10 s (336 k-points, 6 steps) and 10 s (768 k-points, 5 steps) on 16 vCPUs (AMD EPYC).", "r²SCAN single point with band energies (8 atoms, 400 k-points, bands at 300 k-points): 10 s on 16 vCPUs (AMD EPYC).", "r²SCAN single point with density of states (8 atoms, 200 k-points, 1,600-point k-mesh for the density of states): 10 s on 16 vCPUs (AMD EPYC).", "r²SCAN+SOC single point with density of states (8 atoms, 200 k-points, 1,600-point k-mesh for the density of states): 27 s on 16 vCPUs (AMD EPYC).", "Together these used 23 vCPU-minutes."]}}